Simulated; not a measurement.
{"formula": "Eu3SbO7", "space_group": "Cmcm", "property": "effective masses", "method": {"name": "r²SCAN without spin–orbit coupling or phonons, as the bare bands' conductivity masses, averaged over each edge's carriers at 300 K", "program": "The DFT code and BoltzTraP2 26.3.1"}, "notes": ["A carrier's mass is the harmonic mean over directions.", "The distance to the next band is the least at one k-point, among the states within 0.1 eV of the edge.", "A density-of-states mass is that of one band with both spins which would hold as many carriers.", "Spin–orbit coupling on its heavy atoms can change the masses markedly.", "The moments are held in their order, which a real crystal may have lost at 300 K. Another order, even of nearly the same energy, can halve or double a heavy mass.", "Values are capped at 50 mₑ. A heavier mass is only rough, and the interpolation's noise can make it far too light.", "Coordinates of k are in the reciprocal axes of the conventional cell.", "The remaining notes are on the crystal's structure and ground state.", "r²SCAN puts Eu's filled 4f levels too high, which narrows the gap of a compound of divalent Eu or closes it, and its volume can be 5% too small. It also binds trivalent Eu too weakly, by about 0.6 eV for each Eu atom beyond its usual error, in our test against measurement.", "Beside the open 4f shell of trivalent Ce, Eu or Yb, the gap in r²SCAN usually opens at the 4f levels, and was 4 to 8 times too narrow in our tests on five oxides.", "r²SCAN can choose the wrong magnetic order, or give one to a crystal that really has none."], "caution": "Some of these results are doubtful; see the notes after them.", "values": {"electron_mass_mₑ": 15, "electron_masses_by_direction_mₑ": {"along a": 7.0, "along c": 23, "along b": "over 50"}, "electron_density_of_states_mass_mₑ": 8.5, "effective_density_of_conduction_states_at_300_K_per_cm3": 6.2e+20, "conduction_bottom_at": "zone-boundary point k = (0, 1, 0)", "distance_to_the_next_conduction_band_of_its_spin_eV": 0.0, "distance_to_the_conduction_bottom_of_the_other_spin_eV": 2.89, "hole_mass_mₑ": 2.9, "hole_masses_by_direction_mₑ": {"along b": 2.2, "along a": 3.2, "along c": 3.9}, "hole_density_of_states_mass_mₑ": 1.7, "effective_density_of_valence_states_at_300_K_per_cm3": 5.7e+19, "valence_top_at": "zone-boundary point k = (0, 1, 0)", "distance_to_the_next_valence_band_of_its_spin_eV": 0.15, "distance_to_the_valence_top_of_the_other_spin_eV": 1.0}, "structure": {"cell": {"a": 7.468, "b": 10.716, "c": 7.624}, "sites": [["Eu", "4a", 0, 0, 0], ["Eu", "8g", 0.236, 0.2654, 0.25], ["Sb", "4b", 0, 0.5, 0], ["O", "4c", 0, 0.1362, 0.25], ["O", "4c", 0, 0.438, 0.25], ["O", "4c", 0, 0.8717, 0.25], ["O", "16h", 0.1947, 0.3768, 0.528]], "relaxed_in": "r²SCAN", "starting_structure": "a calculated one from the Materials Project"}, "ground_state": {"method": "r²SCAN", "program": "dft", "energy_above_hull_meV_per_atom": 0, "magnetic_order": "ferromagnetic"}, "notes_on_the_results": {"notes": ["Electrons, whose edge lies at the zone-boundary point k = (0, 1, 0): 7.05 mₑ along a, 23.0 along c and 63 along b, with a harmonic mean of 14.9. Their density-of-states mass, that of one band with both spins which would hold as many carriers as all their valleys do, is 8.52 mₑ. At the edge's own wavevector, the next band of its spin lies 0.07 eV higher. Among the states within 0.1 eV of the edge, that vertical distance falls to zero. The other spin's edge lies about 2.89 eV higher.", "The gap of these bands, 0.15 eV, is well under HSE06's, 2.83, so their edges may be other states than the real ones, or have other shapes.", "The remaining notes are on the crystal's structure and ground state.", "Its Eu has a moment of about 6 μB, which marks it as trivalent, or nearly so. The real trivalent ion has no moment in its ground state, since its orbital moment, which is left out here, cancels its spin. r²SCAN also puts its one empty majority-spin 4f level at or just above the Fermi level, which closes any real gap or makes it far too narrow."], "on_the_method": {"known_error": "We have no test on magnets or on bands as narrow as its electrons', whose masses depend strongly on the functional, and whose real carriers often hop as small polarons."}}, "run_times": {"this_property": ["r²SCAN single point with band energies, 7 runs (22 atoms, 192 k-points, spin-polarised): from 32 s (bands at 42 k-points) to 61 s (bands at 160 k-points) on 16 vCPUs (AMD EPYC), summing to 6.0 min.", "BoltzTraP2, band interpolation and Boltzmann transport (22 atoms, 12 bands, 265 irreducible k-points): 6 s on 4 vCPUs (Intel Xeon).", "Together these used 97 vCPU-minutes."]}}